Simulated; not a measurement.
{"formula": "BaPd5", "space_group": "P6/mmm", "property": "surface energy and work function", "of": {"face": "(0 0 0 1)", "terminations": ["BaPd2, with 3 Pd at 2.18 Å beneath it as cut", "3 Pd, with BaPd2 at 2.18 Å beneath it as cut"]}, "method": {"name": "r²SCAN on a slab", "program": "dft", "known_error": "In our r²SCAN tests, work functions were 0.2 eV too low on average and up to 0.7 (37 faces of 16 crystals), and five elements' mean surface energies within 21% of measurement; compounds' are untested."}, "notes": ["The surface stress is rough: in our test on one face of a metal, it went from 0.8 to 1.9 N/m with the mesh and the thickness.", "The cut breaks 22.5 Ba–Pd (3.53 Å) and 22.5 Pd–Pd (2.70 Å) bonds per nm², for the two new faces together.", "The slab's two sides differ, so its energy and stress are their means, and any pair of numbers is in the order of the terminations.", "The slab is bare and stoichiometric. A learned potential (PET-OMat) chose its cut and starting positions, from which r²SCAN relaxed it, with its middle held. A reconstruction may have been missed, and no other thickness was tried."], "values": {"mean_surface_energy_J_per_m2": 1.4, "work_function_eV": [3.29, 5.03], "mean_tensile_surface_stress_averaged_over_directions_N_per_m": 1.3, "outer_atoms_move_out_from_slab_middle_A": [{"Ba": 0.0, "Pd": 0.0}, {"Pd": -0.05}]}, "structure": {"cell": {"a": 5.547, "c": 4.354}, "sites": [["Ba", "1a", 0, 0, 0], ["Pd", "2c", "1/3", "2/3", 0], ["Pd", "3g", 0.5, 0, 0.5]], "relaxed_in": "r²SCAN", "starting_structure": "a calculated one from the Materials Project", "slab": {"atoms": 24, "thickness_A": 17.4, "surface_cell": {"a": 5.55, "b": 5.55, "gamma": 120.0}}}, "ground_state": {"method": "r²SCAN", "program": "dft", "energy_above_hull_meV_per_atom": 0, "magnetic_order": "none"}, "notes_on_the_results": {"notes": ["Another cut of this face gives 1.49 J/m²."]}, "run_times": {"this_property": ["The learned potential PET-OMat, first guess at the structure, which DFT may not use (6 atoms): 8 s on 4 vCPUs (AMD EPYC).", "The learned potential PET-OMat, screening and relaxations of candidate slabs, 3 runs (at most 112 atoms): from 43 s (1 face) to 2.4 min (12 faces) on 16 vCPUs, summing to 4.1 min.", "r²SCAN relaxation in a fixed cell, 7 runs (cell with vacuum): from 22 s (24 atoms, 49 k-points, 4 steps) to 4.7 min (60 atoms, 24 k-points, 5 steps) on 16 vCPUs, summing to 13 min.", "r²SCAN single point, 10 runs: from 20 s (24 atoms, 100 k-points, cell with vacuum) to 4.8 min (60 atoms, 48 k-points, cell with vacuum) on 16 vCPUs (AMD EPYC), summing to 17 min.", "r²SCAN single point, 3 runs (6 atoms): from 14 s (1,500 k-points) to 47 s (2,100 k-points) on 4 vCPUs (AMD EPYC), summing to 1.8 min.", "Together these used 9.3 vCPU-hours.", "These runs were for 7 cuts of its faces together."]}}